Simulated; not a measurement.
{"material": "amorphous In₀.₈Si₀.₂O₁.₆ on GaN", "family": "amorphous insulators on GaN and silicon carbide", "design": {"channel": "GaN", "host": "In", "guest": "Si", "share": 0.2, "nitrogen": 0}, "what": "one periodic stack of amorphous In₀.₈Si₀.₂O₁.₆ and GaN(0001), with two interfaces", "formula": "Ga120In36H18N120O81Si9", "method": "Quenched from the melt with the learned potential PET-MAD, and partly relaxed in r²SCAN with the channel's inner planes held. The barriers use this stack's line-up, HSE06 edges for the channel, and dielectric-dependent PBE0 edges for the vibrating glass. The channel is two mirrored halves, whose backs are capped with hydrogen and face each other across a gap.", "check_against_measurements": {"summary": "Barriers for holes were compared with 18 photoemission values from three groups, mostly of simple oxides on GaN. A change of insulator within one group's values was 0.63 eV off, against 1.03 eV for predicting no change, but among the metal oxides alone it was hardly better than predicting no change. Barriers for electrons failed the same check (1.6 eV off, no better than no change), and oxynitrides, the interface's own dipole and the other properties are unchecked.", "properties": {"barrier for holes": {"bar": "missed, with an error in a change of 0.63 eV, where 0.5 was allowed and predicting no change gives 1.03", "least_change_taken_as_resolved": "0.65 eV"}}, "failed": {"barrier for electrons": "an error in a change of 1.63 eV, against a bar of 0.50 and 1.60 for predicting no change"}}, "known_limit": "Against 12 measured cases on GaN and SiC, ten of this method's conduction edges were within about 0.8 eV, as often high as low. MgO's was about 3 eV too low, and that of an oxide of Al and Ti 1.5 eV too high. So a change in the barrier for electrons between insulators was no better than predicting none.", "caveats": ["By our own rule, a cell is partly crystallised if its cations' strongest Bragg peak is over half a perfect crystal's. Glassy ones have 0.15 to 0.4 of it, and some lie between.", "The hybrid's gaps of these glasses can miss those of real films by about 2 eV either way. Silica's is 9.9 eV against a measured 8.9 (Afanas'ev and Stesmans, 2000), and MgO's barriers on GaN are 2.3 eV for holes and 0.1 for electrons, against a measured 1.2 and 2.8 (Supardan and colleagues, 2019)."], "quench_ps": 13.8, "partly_crystallised": false, "strongest_bragg_peak_of_the_cations": 0.297, "barriers_ev": {"electrons": -0.3, "holes": 0.643}, "r2scan_gap_at_one_k_point_ev": 1.462, "largest_force_left_ev_angstrom": 0.111, "structure_from_learned_potential": {"lattice_angstrom": [[9.567, 5.524, 0.0], [-9.567, 5.524, 0.0], [0.0, 0.0, 47.096]], "sites_fractional": [["Ga", 0.002, 0.5034, 0.5936], ["Ga", 0.1655, 0.8339, 0.5949], ["Ga", 0.9986, 0.0023, 0.5962], ["Ga", 0.1675, 0.3358, 0.5955], ["Ga", 0.33, 0.6689, 0.5958], ["Ga", 0.3298, 0.1668, 0.5965], ["Ga", 0.4996, 0.5029, 0.5946], ["Ga", 0.6658, 0.8339, 0.5933], ["Ga", 0.5021, 0.0012, 0.5974], ["Ga", 0.6629, 0.3334, 0.596], ["Ga", 0.8313, 0.6675, 0.5958], ["Ga", 0.8337, 0.1756, 0.5955], ["N", 0.1658, 0.6698, 0.5805], ["N", 0.3346, 0.0014, 0.5832], ["N", 0.1657, 0.167, 0.5817], ["N", 0.334, 0.5043, 0.5822], ["N", 0.4984, 0.8348, 0.5824], ["N", 0.4965, 0.3339, 0.5825], ["N", 0.6659, 0.6675, 0.5807], ["N", 0.8322, 0.0046, 0.5827], ["N", 0.6641, 0.1679, 0.5819], ["N", 0.8313, 0.5002, 0.5825], ["N", 0.9983, 0.8346, 0.5825], ["N", 0.0029, 0.3379, 0.5811], ["Ga", 0.1668, 0.6672, 0.54], ["Ga", 0.334, 0.0005, 0.5413], ["Ga", 0.1668, 0.1667, 0.5407], ["Ga", 0.3333, 0.5006, 0.5408], ["Ga", 0.4992, 0.8337, 0.5408], ["Ga", 0.4994, 0.3331, 0.5409], ["Ga", 0.6666, 0.6664, 0.54], ["Ga", 0.8339, 0.0012, 0.5409], ["Ga", 0.6662, 0.1666, 0.5408], ["Ga", 0.8327, 0.4999, 0.5408], ["Ga", 0.9997, 0.8335, 0.5409], ["Ga", 0.0007, 0.3338, 0.5403], ["N", 0.0, 0.5, 0.527], ["N", 0.1667, 0.8333, 0.527], ["N", 0.0, 0.0, 0.527], ["N", 0.1667, 0.3333, 0.527], ["N", 0.3333, 0.6667, 0.527], ["N", 0.3333, 0.1667, 0.527], ["N", 0.5, 0.5, 0.527], ["N", 0.6667, 0.8333, 0.527], ["N", 0.5, 0.0, 0.527], ["N", 0.6667, 0.3333, 0.527], ["N", 0.8333, 0.6667, 0.527], ["N", 0.8333, 0.1667, 0.527], ["Ga", 0.0, 0.5, 0.4855], ["Ga", 0.1667, 0.8333, 0.4855], ["Ga", 0.0, 0.0, 0.4855], ["Ga", 0.1667, 0.3333, 0.4855], ["Ga", 0.3333, 0.6667, 0.4855], ["Ga", 0.3333, 0.1667, 0.4855], ["Ga", 0.5, 0.5, 0.4855], ["Ga", 0.6667, 0.8333, 0.4855], ["Ga", 0.5, 0.0, 0.4855], ["Ga", 0.6667, 0.3333, 0.4855], ["Ga", 0.8333, 0.6667, 0.4855], ["Ga", 0.8333, 0.1667, 0.4855], ["N", 0.1667, 0.6667, 0.4719], ["N", 0.3333, 1.0, 0.4719], ["N", 0.1667, 0.1667, 0.4719], ["N", 0.3333, 0.5, 0.4719], ["N", 0.5, 0.8333, 0.4719], ["N", 0.5, 0.3333, 0.4719], ["N", 0.6667, 0.6667, 0.4719], ["N", 0.8333, 1.0, 0.4719], ["N", 0.6667, 0.1667, 0.4719], ["N", 0.8333, 0.5, 0.4719], ["N", 0.0, 0.8333, 0.4719], ["N", 1.0, 0.3333, 0.4719], ["Ga", 0.1667, 0.6667, 0.4303], ["Ga", 0.3333, 1.0, 0.4303], ["Ga", 0.1667, 0.1667, 0.4303], ["Ga", 0.3333, 0.5, 0.4303], ["Ga", 0.5, 0.8333, 0.4303], ["Ga", 0.5, 0.3333, 0.4303], ["Ga", 0.6667, 0.6667, 0.4303], ["Ga", 0.8333, 1.0, 0.4303], ["Ga", 0.6667, 0.1667, 0.4303], ["Ga", 0.8333, 0.5, 0.4303], ["Ga", 0.0, 0.8333, 0.4303], ["Ga", 1.0, 0.3333, 0.4303], ["N", 0.0, 0.5, 0.4167], ["N", 0.1667, 0.8333, 0.4167], ["N", 0.0, 0.0, 0.4167], ["N", 0.1667, 0.3333, 0.4167], ["N", 0.3333, 0.6667, 0.4167], ["N", 0.3333, 0.1667, 0.4167], ["N", 0.5, 0.5, 0.4167], ["N", 0.6667, 0.8333, 0.4167], ["N", 0.5, 0.0, 0.4167], ["N", 0.6667, 0.3333, 0.4167], ["N", 0.8333, 0.6667, 0.4167], ["N", 0.8333, 0.1667, 0.4167], ["Ga", 0.0, 0.5, 0.3752], ["Ga", 0.1667, 0.8333, 0.3752], ["Ga", 0.0, 0.0, 0.3752], ["Ga", 0.1667, 0.3333, 0.3752], ["Ga", 0.3333, 0.6667, 0.3752], ["Ga", 0.3333, 0.1667, 0.3752], ["Ga", 0.5, 0.5, 0.3752], ["Ga", 0.6667, 0.8333, 0.3752], ["Ga", 0.5, 0.0, 0.3752], ["Ga", 0.6667, 0.3333, 0.3752], ["Ga", 0.8333, 0.6667, 0.3752], ["Ga", 0.8333, 0.1667, 0.3752], ["N", 0.1667, 0.6667, 0.3616], ["N", 0.3333, 1.0, 0.3616], ["N", 0.1667, 0.1667, 0.3616], ["N", 0.3333, 0.5, 0.3616], ["N", 0.5, 0.8333, 0.3616], ["N", 0.5, 0.3333, 0.3616], ["N", 0.6667, 0.6667, 0.3616], ["N", 0.8333, 1.0, 0.3616], ["N", 0.6667, 0.1667, 0.3616], ["N", 0.8333, 0.5, 0.3616], ["N", 0.0, 0.8333, 0.3616], ["N", 1.0, 0.3333, 0.3616], ["H", 0.3333, 1.0, 0.3399], ["H", 0.1667, 0.1667, 0.3399], ["H", 0.3333, 0.5, 0.3399], ["H", 0.5, 0.8333, 0.3399], ["H", 0.6667, 0.6667, 0.3399], ["H", 0.6667, 0.1667, 0.3399], ["H", 0.8333, 0.5, 0.3399], ["H", 0.0, 0.8333, 0.3399], ["H", 1.0, 0.3333, 0.3399], ["Ga", 0.0004, 0.4992, 0.0007], ["Ga", 0.1677, 0.8309, 0.9991], ["Ga", 0.0121, 0.0008, 0.9985], ["Ga", 0.1645, 0.3292, 1.0], ["Ga", 0.3341, 0.6641, 0.0019], ["Ga", 0.3326, 0.1661, 0.9954], ["Ga", 0.494, 0.4967, 0.0019], ["Ga", 0.6723, 0.8276, 0.9979], ["Ga", 0.502, 0.9949, 0.9999], ["Ga", 0.6707, 0.332, 0.0032], ["Ga", 0.837, 0.666, 0.0013], ["Ga", 0.8307, 0.1623, 0.9975], ["N", 0.168, 0.6648, 0.0141], ["N", 0.3345, 0.0001, 0.0116], ["N", 0.1736, 0.1703, 0.0139], ["N", 0.3295, 0.4976, 0.0149], ["N", 0.5052, 0.8278, 0.0131], ["N", 0.4994, 0.3315, 0.0131], ["N", 0.6652, 0.6619, 0.0134], ["N", 0.8385, 0.9976, 0.0111], ["N", 0.6667, 0.161, 0.0141], ["N", 0.8389, 0.5023, 0.0153], ["N", 0.0051, 0.8328, 0.0141], ["N", 0.9963, 0.3292, 0.0125], ["Ga", 0.1665, 0.6668, 0.0554], ["Ga", 0.3333, 0.0009, 0.0539], ["Ga", 0.1684, 0.1672, 0.0547], ["Ga", 0.3324, 0.4993, 0.0558], ["Ga", 0.5013, 0.8328, 0.0549], ["Ga", 0.4986, 0.332, 0.0547], ["Ga", 0.6665, 0.6665, 0.055], ["Ga", 0.8346, 0.9999, 0.0538], ["Ga", 0.667, 0.1653, 0.0552], ["Ga", 0.8347, 0.5011, 0.0559], ["Ga", 0.0015, 0.834, 0.0551], ["Ga", 0.9993, 0.3324, 0.0545], ["N", 0.0, 0.5, 0.0687], ["N", 0.1667, 0.8333, 0.0687], ["N", 0.0, 0.0, 0.0687], ["N", 0.1667, 0.3333, 0.0687], ["N", 0.3333, 0.6667, 0.0687], ["N", 0.3333, 0.1667, 0.0687], ["N", 0.5, 0.5, 0.0687], ["N", 0.6667, 0.8333, 0.0687], ["N", 0.5, 0.0, 0.0687], ["N", 0.6667, 0.3333, 0.0687], ["N", 0.8333, 0.6667, 0.0687], ["N", 0.8333, 0.1667, 0.0687], ["Ga", 0.0, 0.5, 0.1103], ["Ga", 0.1667, 0.8333, 0.1103], ["Ga", 0.0, 0.0, 0.1103], ["Ga", 0.1667, 0.3333, 0.1103], ["Ga", 0.3333, 0.6667, 0.1103], ["Ga", 0.3333, 0.1667, 0.1103], ["Ga", 0.5, 0.5, 0.1103], ["Ga", 0.6667, 0.8333, 0.1103], ["Ga", 0.5, 0.0, 0.1103], ["Ga", 0.6667, 0.3333, 0.1103], ["Ga", 0.8333, 0.6667, 0.1103], ["Ga", 0.8333, 0.1667, 0.1103], ["N", 0.1667, 0.6667, 0.1239], ["N", 0.3333, 1.0, 0.1239], ["N", 0.1667, 0.1667, 0.1239], ["N", 0.3333, 0.5, 0.1239], ["N", 0.5, 0.8333, 0.1239], ["N", 0.5, 0.3333, 0.1239], ["N", 0.6667, 0.6667, 0.1239], ["N", 0.8333, 1.0, 0.1239], ["N", 0.6667, 0.1667, 0.1239], ["N", 0.8333, 0.5, 0.1239], ["N", 0.0, 0.8333, 0.1239], ["N", 1.0, 0.3333, 0.1239], ["Ga", 0.1667, 0.6667, 0.1654], ["Ga", 0.3333, 1.0, 0.1654], ["Ga", 0.1667, 0.1667, 0.1654], ["Ga", 0.3333, 0.5, 0.1654], ["Ga", 0.5, 0.8333, 0.1654], ["Ga", 0.5, 0.3333, 0.1654], ["Ga", 0.6667, 0.6667, 0.1654], ["Ga", 0.8333, 1.0, 0.1654], ["Ga", 0.6667, 0.1667, 0.1654], ["Ga", 0.8333, 0.5, 0.1654], ["Ga", 0.0, 0.8333, 0.1654], ["Ga", 1.0, 0.3333, 0.1654], ["N", 0.0, 0.5, 0.179], ["N", 0.1667, 0.8333, 0.179], ["N", 0.0, 0.0, 0.179], ["N", 0.1667, 0.3333, 0.179], ["N", 0.3333, 0.6667, 0.179], ["N", 0.3333, 0.1667, 0.179], ["N", 0.5, 0.5, 0.179], ["N", 0.6667, 0.8333, 0.179], ["N", 0.5, 0.0, 0.179], ["N", 0.6667, 0.3333, 0.179], ["N", 0.8333, 0.6667, 0.179], ["N", 0.8333, 0.1667, 0.179], ["Ga", 0.0, 0.5, 0.2206], ["Ga", 0.1667, 0.8333, 0.2206], ["Ga", 0.0, 0.0, 0.2206], ["Ga", 0.1667, 0.3333, 0.2206], ["Ga", 0.3333, 0.6667, 0.2206], ["Ga", 0.3333, 0.1667, 0.2206], ["Ga", 0.5, 0.5, 0.2206], ["Ga", 0.6667, 0.8333, 0.2206], ["Ga", 0.5, 0.0, 0.2206], ["Ga", 0.6667, 0.3333, 0.2206], ["Ga", 0.8333, 0.6667, 0.2206], ["Ga", 0.8333, 0.1667, 0.2206], ["N", 0.1667, 0.6667, 0.2342], ["N", 0.3333, 1.0, 0.2342], ["N", 0.1667, 0.1667, 0.2342], ["N", 0.3333, 0.5, 0.2342], ["N", 0.5, 0.8333, 0.2342], ["N", 0.5, 0.3333, 0.2342], ["N", 0.6667, 0.6667, 0.2342], ["N", 0.8333, 1.0, 0.2342], ["N", 0.6667, 0.1667, 0.2342], ["N", 0.8333, 0.5, 0.2342], ["N", 0.0, 0.8333, 0.2342], ["N", 1.0, 0.3333, 0.2342], ["H", 0.3333, 1.0, 0.2558], ["H", 0.1667, 0.1667, 0.2558], ["H", 0.3333, 0.5, 0.2558], ["H", 0.5, 0.8333, 0.2558], ["H", 0.6667, 0.6667, 0.2558], ["H", 0.6667, 0.1667, 0.2558], ["H", 0.8333, 0.5, 0.2558], ["H", 0.0, 0.8333, 0.2558], ["H", 1.0, 0.3333, 0.2558], ["O", 0.3645, 0.4435, 0.7446], ["Si", 0.6589, 0.6631, 0.6462], ["O", 0.3296, 0.9631, 0.7452], ["O", 0.4948, 0.2683, 0.804], ["In", 0.9944, 0.1775, 0.6563], ["In", 0.9906, 0.5614, 0.8297], ["Si", 0.6123, 0.7622, 0.7727], ["O", 0.8522, 0.7003, 0.9637], ["In", 0.1806, 0.3139, 0.72], ["O", 0.0806, 0.4017, 0.7427], ["O", 0.1755, 0.3335, 0.6338], ["In", 0.119, 0.939, 0.8258], ["O", 0.8558, 0.1811, 0.8556], ["Si", 0.9822, 0.2429, 0.8797], ["O", 0.7951, 0.6636, 0.634], ["O", 0.5591, 0.808, 0.8011], ["In", 0.3095, 0.8261, 0.7082], ["In", 0.8437, 0.9012, 0.875], ["In", 0.4966, 0.6135, 0.7133], ["In", 0.1022, 0.7669, 0.886], ["O", 0.2994, 0.6813, 0.6336], ["O", 0.7116, 0.9687, 0.8935], ["O", 0.7886, 0.8927, 0.8322], ["O", 0.3984, 0.193, 0.9572], ["O", 0.6754, 0.5812, 0.7294], ["O", 0.2778, 0.4256, 0.7989], ["O", 0.3256, 0.0041, 0.6857], ["O", 0.946, 0.3183, 0.6877], ["In", 0.3142, 0.1226, 0.7216], ["In", 0.9763, 0.0065, 0.7681], ["O", 0.0394, 0.8948, 0.8652], ["O", 0.5382, 0.4711, 0.832], ["O", 0.1555, 0.8148, 0.6348], ["O", 0.0072, 0.7325, 0.8053], ["O", 0.6634, 0.6874, 0.68], ["O", 0.8145, 0.16, 0.9583], ["O", 0.1508, 0.662, 0.6808], ["In", 0.7276, 0.0258, 0.8142], ["O", 0.9335, 0.5762, 0.8716], ["O", 0.1112, 0.0938, 0.8047], ["O", 0.0357, 0.8621, 0.6942], ["O", 0.1495, 0.1333, 0.7414], ["Si", 0.7682, 0.7364, 0.9406], ["O", 0.1043, 0.0243, 0.9651], ["In", 0.4981, 0.1616, 0.6606], ["O", 0.9683, 0.7986, 0.7532], ["In", 0.8638, 0.2941, 0.7705], ["In", 0.8167, 0.6193, 0.7754], ["In", 0.8404, 0.3422, 0.9363], ["O", 0.7233, 0.6829, 0.8685], ["O", 0.8553, 0.2186, 0.6333], ["O", 0.2481, 0.6915, 0.7937], ["O", 0.7094, 0.364, 0.966], ["O", 0.7614, 0.879, 0.7611], ["In", 0.4707, 0.0981, 0.7798], ["O", 0.9558, 0.3241, 0.9048], ["O", 0.6489, 0.7996, 0.6328], ["O", 0.6749, 0.2136, 0.6901], ["Si", 0.1704, 0.65, 0.9476], ["In", 0.0788, 0.0314, 0.923], ["O", 0.8418, 0.5123, 0.6919], ["O", 0.3271, 0.1614, 0.6362], ["O", 0.6444, 0.319, 0.8547], ["O", 0.4661, 0.296, 0.6894], ["In", 0.6502, 0.1221, 0.8728], ["O", 0.319, 0.487, 0.9138], ["O", 0.838, 0.4571, 0.749], ["In", 0.4359, 0.3981, 0.7824], ["Si", 0.6143, 0.3804, 0.8259], ["In", 0.6519, 0.3813, 0.719], ["In", 0.0878, 0.2824, 0.8162], ["O", 0.2001, 0.798, 0.9611], ["O", 0.0001, 0.4144, 0.8047], ["O", 0.6239, 0.6235, 0.7841], ["O", 0.7662, 0.4765, 0.8098], ["O", 0.6891, 0.8166, 0.9572], ["O", 0.1198, 0.358, 0.8605], ["Si", 0.1607, 0.6742, 0.6469], ["In", 0.8523, 0.7168, 0.707], ["O", 0.2112, 0.9561, 0.9101], ["O", 0.0146, 0.1188, 0.8908], ["O", 0.0172, 0.5367, 0.6333], ["O", 0.4841, 0.7143, 0.7502], ["O", 0.6913, 0.3624, 0.9113], ["Si", 0.3115, 0.4766, 0.9473], ["In", 0.3774, 0.8061, 0.8273], ["O", 0.8062, 0.1679, 0.7336], ["O", 0.522, 0.008, 0.6368], ["O", 0.1783, 0.3427, 0.961], ["O", 0.7902, 0.0501, 0.6816], ["In", 0.1409, 0.9809, 0.6609], ["O", 0.6558, 0.329, 0.6351], ["In", 0.2577, 0.5622, 0.8791], ["O", 0.2983, 0.6188, 0.9603], ["In", 0.0098, 0.514, 0.7163], ["O", 0.3189, 0.4741, 0.6905], ["O", 0.2965, 0.9503, 0.8052], ["O", 0.4721, 0.7973, 0.6952], ["In", 0.3397, 0.3491, 0.6604], ["O", 0.5512, 0.9981, 0.8384], ["O", 0.9186, 0.1477, 0.7891], ["In", 0.3774, 0.012, 0.9366], ["In", 0.2613, 0.5539, 0.767], ["O", 0.6687, 0.1412, 0.7871], ["O", 0.1816, 0.6593, 0.9135], ["O", 0.1942, 0.6992, 0.8544], ["In", 0.5678, 0.3899, 0.9419], ["O", 0.4253, 0.6758, 0.8528], ["O", 0.6644, 0.593, 0.9237], ["O", 0.4971, 0.9556, 0.962], ["O", 0.9983, 0.0074, 0.635], ["In", 0.6623, 0.9837, 0.9343], ["In", 0.8394, 0.3856, 0.6568], ["In", 0.5975, 0.9074, 0.6631], ["O", 0.1542, 0.1801, 0.6825], ["In", 0.7294, 0.5141, 0.8822], ["O", 0.489, 0.2559, 0.748], ["In", 0.6018, 0.6831, 0.8355], ["In", 0.1635, 0.8001, 0.7714], ["O", 0.5527, 0.0741, 0.9114], ["Si", 0.7981, 0.1786, 0.7008], ["O", 0.8808, 0.8496, 0.9182], ["O", 0.0218, 0.5195, 0.9598], ["O", 0.5143, 0.5214, 0.6349], ["O", 0.4539, 0.4877, 0.9622], ["O", 0.1772, 0.677, 0.7377]]}, "structure_after_r2scan": {"lattice_angstrom": [[9.567, 5.524, 0.0], [-9.567, 5.524, 0.0], [0.0, 0.0, 47.096]], "sites_fractional": [["Ga", 0.0018, 0.5026, 0.5939], ["Ga", 0.1651, 0.833, 0.5953], ["Ga", 0.9984, 0.0013, 0.5963], ["Ga", 0.1666, 0.3347, 0.5957], ["Ga", 0.3299, 0.6682, 0.5962], ["Ga", 0.3293, 0.1659, 0.5968], ["Ga", 0.499, 0.5015, 0.595], ["Ga", 0.6654, 0.8323, 0.5941], ["Ga", 0.5017, 0.0006, 0.5976], ["Ga", 0.6622, 0.3324, 0.5965], ["Ga", 0.8307, 0.6665, 0.5962], ["Ga", 0.833, 0.1749, 0.5956], ["N", 0.166, 0.6692, 0.5808], ["N", 0.3341, 0.0006, 0.5835], ["N", 0.1656, 0.1663, 0.5819], ["N", 0.3337, 0.5035, 0.5826], ["N", 0.4987, 0.8341, 0.5828], ["N", 0.4962, 0.3331, 0.5828], ["N", 0.6655, 0.6665, 0.5811], ["N", 0.8313, 0.0033, 0.5831], ["N", 0.6635, 0.1673, 0.5821], ["N", 0.8311, 0.4995, 0.5829], ["N", 0.9978, 0.8333, 0.5828], ["N", 0.0024, 0.3373, 0.5813], ["Ga", 0.1668, 0.6671, 0.5401], ["Ga", 0.334, 0.0004, 0.5413], ["Ga", 0.1668, 0.1667, 0.5408], ["Ga", 0.3332, 0.5006, 0.5409], ["Ga", 0.4994, 0.8337, 0.541], ["Ga", 0.4994, 0.333, 0.541], ["Ga", 0.6666, 0.6664, 0.5402], ["Ga", 0.8336, 0.001, 0.541], ["Ga", 0.6661, 0.1665, 0.5409], ["Ga", 0.8327, 0.4998, 0.541], ["Ga", 0.9996, 0.8333, 0.541], ["Ga", 0.0007, 0.3338, 0.5403], ["N", 0.0, 0.5, 0.527], ["N", 0.1667, 0.8333, 0.527], ["N", 0.0, 0.0, 0.527], ["N", 0.1667, 0.3333, 0.527], ["N", 0.3333, 0.6667, 0.527], ["N", 0.3333, 0.1667, 0.527], ["N", 0.5, 0.5, 0.527], ["N", 0.6667, 0.8333, 0.527], ["N", 0.5, 0.0, 0.527], ["N", 0.6667, 0.3333, 0.527], ["N", 0.8333, 0.6667, 0.527], ["N", 0.8333, 0.1667, 0.527], ["Ga", 0.0, 0.5, 0.4855], ["Ga", 0.1667, 0.8333, 0.4855], ["Ga", 0.0, 0.0, 0.4855], ["Ga", 0.1667, 0.3333, 0.4855], ["Ga", 0.3333, 0.6667, 0.4855], ["Ga", 0.3333, 0.1667, 0.4855], ["Ga", 0.5, 0.5, 0.4855], ["Ga", 0.6667, 0.8333, 0.4855], ["Ga", 0.5, 0.0, 0.4855], ["Ga", 0.6667, 0.3333, 0.4855], ["Ga", 0.8333, 0.6667, 0.4855], ["Ga", 0.8333, 0.1667, 0.4855], ["N", 0.1667, 0.6667, 0.4719], ["N", 0.3333, 1.0, 0.4719], ["N", 0.1667, 0.1667, 0.4719], ["N", 0.3333, 0.5, 0.4719], ["N", 0.5, 0.8333, 0.4719], ["N", 0.5, 0.3333, 0.4719], ["N", 0.6667, 0.6667, 0.4719], ["N", 0.8333, 1.0, 0.4719], ["N", 0.6667, 0.1667, 0.4719], ["N", 0.8333, 0.5, 0.4719], ["N", 0.0, 0.8333, 0.4719], ["N", 1.0, 0.3333, 0.4719], ["Ga", 0.1667, 0.6667, 0.4303], ["Ga", 0.3333, 1.0, 0.4303], ["Ga", 0.1667, 0.1667, 0.4303], ["Ga", 0.3333, 0.5, 0.4303], ["Ga", 0.5, 0.8333, 0.4303], ["Ga", 0.5, 0.3333, 0.4303], ["Ga", 0.6667, 0.6667, 0.4303], ["Ga", 0.8333, 1.0, 0.4303], ["Ga", 0.6667, 0.1667, 0.4303], ["Ga", 0.8333, 0.5, 0.4303], ["Ga", 0.0, 0.8333, 0.4303], ["Ga", 1.0, 0.3333, 0.4303], ["N", 0.0, 0.5, 0.4167], ["N", 0.1667, 0.8333, 0.4167], ["N", 0.0, 0.0, 0.4167], ["N", 0.1667, 0.3333, 0.4167], ["N", 0.3333, 0.6667, 0.4167], ["N", 0.3333, 0.1667, 0.4167], ["N", 0.5, 0.5, 0.4167], ["N", 0.6667, 0.8333, 0.4167], ["N", 0.5, 0.0, 0.4167], ["N", 0.6667, 0.3333, 0.4167], ["N", 0.8333, 0.6667, 0.4167], ["N", 0.8333, 0.1667, 0.4167], ["Ga", 0.0, 0.5, 0.3752], ["Ga", 0.1667, 0.8333, 0.3752], ["Ga", 0.0, 0.0, 0.3752], ["Ga", 0.1667, 0.3333, 0.3752], ["Ga", 0.3333, 0.6667, 0.3752], ["Ga", 0.3333, 0.1667, 0.3752], ["Ga", 0.5, 0.5, 0.3752], ["Ga", 0.6667, 0.8333, 0.3752], ["Ga", 0.5, 0.0, 0.3752], ["Ga", 0.6667, 0.3333, 0.3752], ["Ga", 0.8333, 0.6667, 0.3752], ["Ga", 0.8333, 0.1667, 0.3752], ["N", 0.1667, 0.6667, 0.3616], ["N", 0.3333, 1.0, 0.3616], ["N", 0.1667, 0.1667, 0.3616], ["N", 0.3333, 0.5, 0.3616], ["N", 0.5, 0.8333, 0.3616], ["N", 0.5, 0.3333, 0.3616], ["N", 0.6667, 0.6667, 0.3616], ["N", 0.8333, 1.0, 0.3616], ["N", 0.6667, 0.1667, 0.3616], ["N", 0.8333, 0.5, 0.3616], ["N", 0.0, 0.8333, 0.3616], ["N", 1.0, 0.3333, 0.3616], ["H", 0.3333, 1.0, 0.3399], ["H", 0.1667, 0.1667, 0.3399], ["H", 0.3333, 0.5, 0.3399], ["H", 0.5, 0.8333, 0.3399], ["H", 0.6667, 0.6667, 0.3399], ["H", 0.6667, 0.1667, 0.3399], ["H", 0.8333, 0.5, 0.3399], ["H", 0.0, 0.8333, 0.3399], ["H", 1.0, 0.3333, 0.3399], ["Ga", 0.9986, 0.4988, 1.0], ["Ga", 0.1661, 0.8314, 0.9991], ["Ga", 0.0117, 0.001, 0.9991], ["Ga", 0.1639, 0.3298, 0.0002], ["Ga", 0.3325, 0.6646, 0.0022], ["Ga", 0.3303, 0.1654, 0.9954], ["Ga", 0.4936, 0.4974, 0.0024], ["Ga", 0.6714, 0.8292, 0.9984], ["Ga", 0.5013, 0.9949, 0.0], ["Ga", 0.669, 0.3327, 0.0023], ["Ga", 0.8363, 0.6673, 0.0015], ["Ga", 0.8313, 0.1648, 0.9974], ["N", 0.1662, 0.6645, 0.014], ["N", 0.3339, 0.0001, 0.0116], ["N", 0.1731, 0.1715, 0.0141], ["N", 0.3288, 0.4983, 0.015], ["N", 0.5041, 0.8281, 0.0133], ["N", 0.4985, 0.3316, 0.0131], ["N", 0.6648, 0.6631, 0.0136], ["N", 0.8383, 0.9994, 0.0111], ["N", 0.6664, 0.1625, 0.0137], ["N", 0.8374, 0.502, 0.0147], ["N", 0.0044, 0.8328, 0.0146], ["N", 0.9964, 0.3306, 0.0125], ["Ga", 0.166, 0.6665, 0.0553], ["Ga", 0.333, 0.0009, 0.0539], ["Ga", 0.1685, 0.1676, 0.0548], ["Ga", 0.3321, 0.4993, 0.0559], ["Ga", 0.5012, 0.8328, 0.055], ["Ga", 0.4986, 0.3319, 0.0547], ["Ga", 0.6665, 0.6667, 0.0551], ["Ga", 0.8347, 0.0004, 0.0538], ["Ga", 0.667, 0.1658, 0.055], ["Ga", 0.8345, 0.5009, 0.0556], ["Ga", 0.0014, 0.8339, 0.0553], ["Ga", 0.9993, 0.3327, 0.0545], ["N", 0.0, 0.5, 0.0687], ["N", 0.1667, 0.8333, 0.0687], ["N", 0.0, 0.0, 0.0687], ["N", 0.1667, 0.3333, 0.0687], ["N", 0.3333, 0.6667, 0.0687], ["N", 0.3333, 0.1667, 0.0687], ["N", 0.5, 0.5, 0.0687], ["N", 0.6667, 0.8333, 0.0687], ["N", 0.5, 0.0, 0.0687], ["N", 0.6667, 0.3333, 0.0687], ["N", 0.8333, 0.6667, 0.0687], ["N", 0.8333, 0.1667, 0.0687], ["Ga", 0.0, 0.5, 0.1103], ["Ga", 0.1667, 0.8333, 0.1103], ["Ga", 0.0, 0.0, 0.1103], ["Ga", 0.1667, 0.3333, 0.1103], ["Ga", 0.3333, 0.6667, 0.1103], ["Ga", 0.3333, 0.1667, 0.1103], ["Ga", 0.5, 0.5, 0.1103], ["Ga", 0.6667, 0.8333, 0.1103], ["Ga", 0.5, 0.0, 0.1103], ["Ga", 0.6667, 0.3333, 0.1103], ["Ga", 0.8333, 0.6667, 0.1103], ["Ga", 0.8333, 0.1667, 0.1103], ["N", 0.1667, 0.6667, 0.1239], ["N", 0.3333, 1.0, 0.1239], ["N", 0.1667, 0.1667, 0.1239], ["N", 0.3333, 0.5, 0.1239], ["N", 0.5, 0.8333, 0.1239], ["N", 0.5, 0.3333, 0.1239], ["N", 0.6667, 0.6667, 0.1239], ["N", 0.8333, 1.0, 0.1239], ["N", 0.6667, 0.1667, 0.1239], ["N", 0.8333, 0.5, 0.1239], ["N", 0.0, 0.8333, 0.1239], ["N", 1.0, 0.3333, 0.1239], ["Ga", 0.1667, 0.6667, 0.1654], ["Ga", 0.3333, 1.0, 0.1654], ["Ga", 0.1667, 0.1667, 0.1654], ["Ga", 0.3333, 0.5, 0.1654], ["Ga", 0.5, 0.8333, 0.1654], ["Ga", 0.5, 0.3333, 0.1654], ["Ga", 0.6667, 0.6667, 0.1654], ["Ga", 0.8333, 1.0, 0.1654], ["Ga", 0.6667, 0.1667, 0.1654], ["Ga", 0.8333, 0.5, 0.1654], ["Ga", 0.0, 0.8333, 0.1654], ["Ga", 1.0, 0.3333, 0.1654], ["N", 0.0, 0.5, 0.179], ["N", 0.1667, 0.8333, 0.179], ["N", 0.0, 0.0, 0.179], ["N", 0.1667, 0.3333, 0.179], ["N", 0.3333, 0.6667, 0.179], ["N", 0.3333, 0.1667, 0.179], ["N", 0.5, 0.5, 0.179], ["N", 0.6667, 0.8333, 0.179], ["N", 0.5, 0.0, 0.179], ["N", 0.6667, 0.3333, 0.179], ["N", 0.8333, 0.6667, 0.179], ["N", 0.8333, 0.1667, 0.179], ["Ga", 0.0, 0.5, 0.2206], ["Ga", 0.1667, 0.8333, 0.2206], ["Ga", 0.0, 0.0, 0.2206], ["Ga", 0.1667, 0.3333, 0.2206], ["Ga", 0.3333, 0.6667, 0.2206], ["Ga", 0.3333, 0.1667, 0.2206], ["Ga", 0.5, 0.5, 0.2206], ["Ga", 0.6667, 0.8333, 0.2206], ["Ga", 0.5, 0.0, 0.2206], ["Ga", 0.6667, 0.3333, 0.2206], ["Ga", 0.8333, 0.6667, 0.2206], ["Ga", 0.8333, 0.1667, 0.2206], ["N", 0.1667, 0.6667, 0.2342], ["N", 0.3333, 1.0, 0.2342], ["N", 0.1667, 0.1667, 0.2342], ["N", 0.3333, 0.5, 0.2342], ["N", 0.5, 0.8333, 0.2342], ["N", 0.5, 0.3333, 0.2342], ["N", 0.6667, 0.6667, 0.2342], ["N", 0.8333, 1.0, 0.2342], ["N", 0.6667, 0.1667, 0.2342], ["N", 0.8333, 0.5, 0.2342], ["N", 0.0, 0.8333, 0.2342], ["N", 1.0, 0.3333, 0.2342], ["H", 0.3333, 1.0, 0.2558], ["H", 0.1667, 0.1667, 0.2558], ["H", 0.3333, 0.5, 0.2558], ["H", 0.5, 0.8333, 0.2558], ["H", 0.6667, 0.6667, 0.2558], ["H", 0.6667, 0.1667, 0.2558], ["H", 0.8333, 0.5, 0.2558], ["H", 0.0, 0.8333, 0.2558], ["H", 1.0, 0.3333, 0.2558], ["O", 0.3538, 0.4317, 0.7444], ["Si", 0.6569, 0.6576, 0.6471], ["O", 0.3283, 0.9582, 0.7463], ["O", 0.4965, 0.2772, 0.8075], ["In", 0.9896, 0.1725, 0.6562], ["In", 0.9932, 0.5548, 0.8299], ["Si", 0.6035, 0.7472, 0.7738], ["O", 0.8531, 0.7075, 0.9642], ["In", 0.1718, 0.3053, 0.7197], ["O", 0.0738, 0.3925, 0.7433], ["O", 0.172, 0.33, 0.6341], ["In", 0.1106, 0.9287, 0.8256], ["O", 0.9026, 0.1534, 0.8497], ["Si", 0.9864, 0.2397, 0.8789], ["O", 0.7938, 0.6603, 0.6346], ["O", 0.5573, 0.8088, 0.8004], ["In", 0.307, 0.8208, 0.7093], ["In", 0.8536, 0.9208, 0.873], ["In", 0.4901, 0.6056, 0.7139], ["In", 0.1041, 0.7699, 0.8859], ["O", 0.3012, 0.6816, 0.6343], ["O", 0.7201, 0.9814, 0.8932], ["O", 0.794, 0.8798, 0.8289], ["O", 0.396, 0.1942, 0.957], ["O", 0.6733, 0.573, 0.7322], ["O", 0.2692, 0.4024, 0.8], ["O", 0.3219, 0.9989, 0.6864], ["O", 0.9409, 0.313, 0.6885], ["In", 0.3095, 0.1146, 0.7226], ["In", 0.969, 0.9936, 0.7677], ["O", 0.0429, 0.904, 0.866], ["O", 0.5962, 0.4733, 0.8455], ["O", 0.1552, 0.8133, 0.6353], ["O", 0.0062, 0.7264, 0.8059], ["O", 0.659, 0.6752, 0.6811], ["O", 0.816, 0.1669, 0.9581], ["O", 0.15, 0.6607, 0.6813], ["In", 0.726, 0.016, 0.8138], ["O", 0.9283, 0.5892, 0.8702], ["O", 0.1082, 0.083, 0.8035], ["O", 0.0282, 0.8612, 0.6949], ["O", 0.1427, 0.1242, 0.7411], ["Si", 0.7706, 0.7452, 0.941], ["O", 0.1076, 0.022, 0.9664], ["In", 0.4949, 0.1587, 0.6612], ["O", 0.9666, 0.7877, 0.7534], ["In", 0.8592, 0.2848, 0.7706], ["In", 0.8091, 0.6114, 0.7751], ["In", 0.8176, 0.3328, 0.9335], ["O", 0.7084, 0.7111, 0.8742], ["O", 0.854, 0.2185, 0.6335], ["O", 0.2414, 0.6804, 0.7949], ["O", 0.7014, 0.3648, 0.9646], ["O", 0.7551, 0.849, 0.7608], ["In", 0.4679, 0.0985, 0.7826], ["O", 0.8839, 0.2799, 0.8964], ["O", 0.6474, 0.7949, 0.6339], ["O", 0.6701, 0.2103, 0.691], ["Si", 0.1645, 0.6474, 0.9477], ["In", 0.084, 0.0306, 0.9243], ["O", 0.8395, 0.5098, 0.6924], ["O", 0.3265, 0.1605, 0.6367], ["O", 0.6792, 0.2865, 0.8492], ["O", 0.4627, 0.2906, 0.691], ["In", 0.6606, 0.1239, 0.8741], ["O", 0.3227, 0.4917, 0.9146], ["O", 0.8325, 0.4455, 0.7487], ["In", 0.4248, 0.3787, 0.7803], ["Si", 0.6352, 0.3698, 0.8279], ["In", 0.6484, 0.3741, 0.7197], ["In", 0.0731, 0.2604, 0.817], ["O", 0.1956, 0.7954, 0.9612], ["O", 0.9995, 0.4037, 0.8051], ["O", 0.6071, 0.6064, 0.7885], ["O", 0.7728, 0.4687, 0.8079], ["O", 0.6909, 0.8241, 0.9577], ["O", 0.1198, 0.3747, 0.8639], ["Si", 0.1612, 0.6731, 0.6473], ["In", 0.8484, 0.7098, 0.7081], ["O", 0.2155, 0.9557, 0.9106], ["O", 0.0298, 0.1359, 0.8952], ["O", 0.0185, 0.535, 0.6337], ["O", 0.4748, 0.6971, 0.7516], ["O", 0.6796, 0.3744, 0.9086], ["Si", 0.3103, 0.4787, 0.9479], ["In", 0.3801, 0.8014, 0.8272], ["O", 0.7976, 0.1561, 0.7338], ["O", 0.5187, 0.0056, 0.6372], ["O", 0.1775, 0.3425, 0.9611], ["O", 0.7836, 0.0455, 0.6812], ["In", 0.1373, 0.976, 0.6615], ["O", 0.654, 0.326, 0.6356], ["In", 0.2666, 0.57, 0.8797], ["O", 0.2931, 0.6176, 0.9608], ["In", 0.0059, 0.508, 0.717], ["O", 0.3145, 0.469, 0.6906], ["O", 0.2969, 0.9458, 0.8065], ["O", 0.4716, 0.7934, 0.6968], ["In", 0.3358, 0.3449, 0.6607], ["O", 0.5577, 0.9832, 0.8412], ["O", 0.9103, 0.1334, 0.7871], ["In", 0.3833, 0.0159, 0.9368], ["In", 0.2495, 0.5359, 0.7694], ["O", 0.6649, 0.1378, 0.7885], ["O", 0.1761, 0.6551, 0.9136], ["O", 0.1987, 0.702, 0.8553], ["In", 0.5598, 0.3934, 0.9408], ["O", 0.4205, 0.6569, 0.8498], ["O", 0.663, 0.6012, 0.9252], ["O", 0.497, 0.953, 0.9622], ["O", 0.9974, 0.0043, 0.6351], ["In", 0.6681, 0.9877, 0.9345], ["In", 0.8389, 0.385, 0.6571], ["In", 0.5886, 0.9002, 0.6633], ["O", 0.1489, 0.1756, 0.6825], ["In", 0.7285, 0.5432, 0.8829], ["O", 0.4819, 0.2511, 0.7503], ["In", 0.6078, 0.6764, 0.8361], ["In", 0.1628, 0.7933, 0.7721], ["O", 0.5678, 0.0919, 0.9138], ["Si", 0.7922, 0.1721, 0.701], ["O", 0.8834, 0.8586, 0.9188], ["O", 0.0154, 0.5151, 0.959], ["O", 0.5126, 0.5169, 0.6354], ["O", 0.4519, 0.4898, 0.9629], ["O", 0.1732, 0.67, 0.7383]]}, "definitions": "The barrier for holes is the channel's valence edge less the insulator's, and that for electrons is the insulator's conduction edge less the channel's. By our own rule, the glass's valence edge passes over one filled level for every 20 anions, which in oxides usually puts it 0.2 to 0.7 eV under the highest, and with nitrogen can put it further. Its conduction edge passes over up to as many empty levels that are spread over fewer than ten atoms.", "run_times": ["r²SCAN and HSE06 on the channel's crystal (4 atoms): 11 s on 16 vCPUs (Intel Xeon).", "melt, quench and vibrations of the glass with PET-MAD, 6 runs (117 atoms): 1,659 to 2,165 s each on 4 vCPUs (AMD EPYC).", "r²SCAN relaxation of the glass in the DFT code, 6 runs (117 atoms): 215 to 881 s each on 16 vCPUs (AMD EPYC, Intel Xeon).", "levels of the glass in the DFT code, once with HSE06 and twice with dielectric-dependent PBE0, 6 runs (117 atoms): 331 to 595 s each on 16 vCPUs (AMD EPYC, Intel Xeon).", "melt and quench of the insulator on the channel with PET-MAD, 10 runs (294 atoms): 687 to 1,777 s each on 16 vCPUs (AMD EPYC, Intel Xeon).", "r²SCAN relaxation of the stack in the DFT code, 10 runs (384 atoms): 381 to 871 s each on 16 vCPUs (AMD EPYC, Intel Xeon)."]}